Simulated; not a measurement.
{"formula": "PdGeS3", "space_group": "C2/m", "property": "point defect", "of": {"defect": "interstitial Pd"}, "method": {"name": "HSE06 supercell at one k-point, with the atoms held where r²SCAN+rVV10 left them after a search in PBEsol, and corrected for its size", "program": "VASP 6.6.1, with our DFT code for the band gap and the permittivities, and pydefect 0.10.1 for the correction", "known_error": "This sort of defect wasn't checked systematically, but donors' levels deeper than 0.1 eV were 0.3 eV from measured ones on average, and anion vacancies' 0.5 eV."}, "notes": ["Charges from +4 to 0 were calculated, in a supercell of 50 atoms whose images lie 9.9 Å apart. There, at one mean-value k-point, away from Γ, VASP relaxed 14 defect structures with PBEsol, and then, with r²SCAN+rVV10, the best at each charge that the defect held. A relaxation stops, often at its first step in the second functional, once it is predicted to gain under 4 meV more in the first or 8 meV in the second, and that gain is counted. One that runs out of steps may have up to 50 meV left. The size correction (after Kumagai and Oba) uses a static permittivity of 5.9 to 11.2 by axis.", "Each charge's spin was chosen in PBEsol, at a k-point that splits degenerate levels, so a higher one may be the true one. Only its likeliest places were calculated, so a lower one may have been missed. Only the nearest neighbours are listed, so longer bonds may be left out.", "The remaining notes are on the crystal's structure and ground state.", "The gap in r²SCAN+rVV10 is typically 20 to 30% too narrow, by our tests."], "structure": {"cell": {"a": 14.185, "b": 3.462, "c": 9.102, "beta": 106.76}, "sites": [["Pd", "4i", 0.1137, 0, 0.4724], ["Ge", "4i", 0.4145, 0, 0.1917], ["S", "4i", 0.1289, 0, 0.9679], ["S", "4i", 0.3227, 0, 0.3543], ["S", "4i", 0.4221, 0, 0.7073]], "relaxed_in": "r²SCAN+rVV10", "starting_structure": "a calculated one from the Materials Project"}, "values": {"host_band_gap_eV": 2.23, "stable_charges": [2, 1, 0], "further_charges_may_be_stable": true, "transition_levels": [{"charges": "+2/+1", "above_valence_band_eV": 0.11, "below_conduction_band_eV": 2.11}, {"charges": "+1/0", "above_valence_band_eV": 1.08, "below_conduction_band_eV": 1.15}]}, "ground_state": {"method": "r²SCAN+rVV10", "program": "our DFT code", "energy_above_hull_meV_per_atom": 0, "magnetic_order": "none"}, "notes_on_the_results": {"notes": ["VASP then ran HSE06 on three of the defect's structures and on the perfect cell, with the atoms held. Those are the states that were stable in r²SCAN or might become so, and the hybrid hasn't tested any other charge. The valence-band top is the perfect cell's highest level, moved by r²SCAN's step from its k-point to the true top, and the gap of 2.2 eV is HSE06's by our DFT code.", "As the Fermi level rises through the gap, the defect's charge goes from +2 to +1, then 0. (+2/+1) lies 0.11 eV above the valence-band top and 2.11 eV below the conduction-band bottom. (+1/0) lies 1.08 eV above the valence-band top and 1.15 eV below the conduction-band bottom. No negative state was found to be stable in the gap.", "Counting from the valence-band top, the study from r²SCAN+rVV10's energies, in the same gap, has (+2/+1) at 0.32 eV; (+1/0) at 1.00 eV.", "At a charge of +2, it has 6 S at 2.40 to 2.75 Å. At a charge of +1, with one unpaired electron and 67% of the atoms' spin on one Pd, it has 6 S at 2.45 to 2.69 Å. At a charge of 0, it has 4 S at 2.30 to 2.46 Å.", "Where Pd has a partly filled d or f shell, its levels are less sure, since its structures and spins are r²SCAN's, and a hybrid too can misplace such a shell. No run was made at a negative charge, since the search stops where PBEsol shows no level of the defect's own for more electrons, so such a state isn't ruled out. That near the valence-band top, and at so high a charge, (+2/+1) may not lie in the gap at all, given the error of the correction for the cell's size."]}, "run_times": {"this_property": ["Our DFT code, r²SCAN single point, 2 runs (10 atoms): 12 s (60 k-points) and 22 s (225 k-points) on 4 vCPUs (AMD EPYC).", "Our DFT code, r²SCAN single point with band energies (10 atoms, 60 k-points, bands at 104 k-points): 7 s on 16 vCPUs (AMD EPYC).", "Our DFT code, r²SCAN single point with band energies, 3 runs (10 atoms): from 9 s (96 k-points, bands at 4 k-points) to 12 s (60 k-points, bands at 52 k-points) on 4 vCPUs (AMD EPYC), summing to 33 s.", "Our DFT code, HSE06 single point with band energies (10 atoms, 81 k-points, bands at 5 k-points): 1.8 min on 16 vCPUs (AMD EPYC).", "Our DFT code, r²SCAN DFPT Γ-point phonons, permittivity and Born charges with their ground state (10 atoms, 81 k-points, 192-point k-mesh for the density and further k-points of its own for the field's response): 65 s on 16 vCPUs (AMD EPYC).", "pydefect, finite-size charge corrections, 18 runs: 2 to 4 s each on 4 vCPUs, summing to 52 s.", "Its runs, timed or not, include those on the perfect crystal, and the semilocal search for the defect's structures."]}}